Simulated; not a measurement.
{"formula": "CdGeO3", "space_group": "R-3", "property": "large polarons", "method": {"name": "r²SCAN, by Fröhlich's model and Feynman's solution of it, from the band masses, the Born charges and the vibrations at Γ", "program": "dft", "known_error": "In our tests on six simple semiconductors and halides, the electrons' coupling lay within 20% of the value that follows from measurements in five (listed by Devreese, arXiv:cond-mat/0004497) and was half of it in CuCl (whose measured phonon we took from memory), and holes, edges of d or f bands and compounds of Pb, Bi or Po weren't tested."}, "notes": ["Masses are in electron masses, at the polar phonons' energy from each band edge, and α is the Fröhlich coupling. The model leaves out short-range forces, which can trap a carrier whatever its α.", "Here k is in the reciprocal vectors of the cell that is given.", "The remaining notes are on the crystal's structure and ground state.", "The measured crystal that matches it was made under high pressure, and may be only metastable at normal pressure.", "A real form can lie above another if it is made at high pressure or temperature. DFT can also misrank two forms, as r²SCAN puts rutile above anatase, and hcp Co above bcc.", "The gap of an oxide of Zn, Cd, In or tetravalent Sn in r²SCAN is often half the real one."], "caution": "Some of these results are doubtful; see the notes after them.", "structure": {"cell": {"a": 5.111, "c": 15.016}, "sites": [["Cd", "6c", 0, 0, 0.1336], ["Ge", "6c", 0, 0, 0.3405], ["O", "18f", 0.0103, 0.3933, 0.929]], "relaxed_in": "r²SCAN", "starting_structure": "a measured one from the Crystallography Open Database"}, "values": {"electron_frohlich_coupling": 1.1, "electron_polaron_binding_meV": 75, "electron_polaron_mass_m_e": 0.28, "hole_frohlich_coupling": null, "hole_polaron_binding_meV": null, "hole_polaron_mass_m_e": null, "mean_longitudinal_polar_phonon_meV": 67}, "ground_state": {"method": "r²SCAN", "program": "dft", "energy_above_hull_meV_per_atom": 12, "magnetic_order": "none"}, "notes_on_the_results": {"notes": ["ε∞ is 4.20 and ε₀ is 12.5, and 1/ε∞ − 1/ε₀, as a mean over directions, is 0.158. The longitudinal polar modes that screen most lie between 26 and 85 meV. One mean stands for them only roughly.", "Electrons, at Γ: the conductivity mass is 0.23, and α uses ⟨√m⟩² = 0.23. Summed over the polar modes, α is 1.10, and with a mean phonon of 67 meV the length √(ħ/2mω) is 15.8 Å. The polaron is bound by 74.8 meV, and its mass is 0.28.", "Holes, at a point near k = (0.2, 0.42, 0.31): the conductivity mass is 2.3, and α uses ⟨√m⟩² = 2.6. Summed over the polar modes, α is 3.68, and with a mean phonon of 67 meV the length √(ħ/2mω) is 4.7 Å. The polaron is bound by 261 meV, and its mass is 6.2. With the band's anisotropy, the coupling is taken to add to the polaron's mass as α = 4.16 would in a round band. By direction and band, the masses run from about 1.3 to 6.5 or more, so one mass stands for them only roughly. So heavy a carrier, with so short a length, may really be a small polaron, which this model doesn't describe. None of these numbers for the holes counts as a value, since in r²SCAN another valley at a point near k = (0.24, −0.09, 0.37), or a flat stretch of the band, lies within 0.05 eV of their edge, and the model leaves that out.", "The remaining notes are on the crystal's structure and ground state.", "Another structure of this formula, one from the Materials Project in space group I4_1/a, lies 7 meV per atom below the crystal."]}, "run_times": {"this_property": ["r²SCAN DFPT Γ-point phonons, permittivity and Born charges with their ground state (10 atoms, 162 k-points, further k-points of its own for the field's response): 35 s on 16 vCPUs (AMD EPYC).", "r²SCAN single point with band energies, 5 runs (10 atoms, 98 k-points): from 6 s (bands at 1 k-point) to 11 s (bands at 15 k-points) on 4 vCPUs, summing to 43 s.", "r²SCAN single point with band energies (10 atoms, 98 k-points, bands at 393 k-points): 13 s on 16 vCPUs (AMD EPYC).", "Together these used 16 vCPU-minutes."]}}